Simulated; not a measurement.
{"fragment": "Al(Me-amd)", "formula": "AlC4H9N2", "abbreviations": {"Me-amd": "N,N'-dimethylacetamidinate, C4H9N2"}, "face": "Ir(111)", "about": "Part of a network of reactions for the thermal atomic layer deposition of Ir on itself. The slab was cut from the crystal at rev-vdW-DF2's lattice (a = 3.859 Å), and is 11.1 Å thick, with its lowest 67% of atoms held. In rev-vdW-DF2's tests of this slab with Cl, CO and an adatom, a finer k-mesh than the energies' moved an energy of adsorption by up to 0.02 eV (1.0%), a wider cell (where the site was the same) by 0.05 eV (2.3%), and more held layers by 0.06 eV (2.9%), where the percentages are of those energies' mean size.", "method": "Plane-wave PAW DFT. rev-vdW-DF2 made the structures and vibrations, from starts that learned potentials proposed, and r²SCAN+rVV10, optB88-vdW and RPBE are single points on those structures. optB88-vdW is close kin to rev-vdW-DF2, so their agreement shows little, and RPBE has no dispersion, so it binds large fragments too weakly. A star marks what is adsorbed. Each fragment is alone in its cell on a clean face, where a film that grows is crowded and rough. Energies are electronic, with no zero-point energy unless they say so. The slab is Ir96, with its lowest 64 atoms held, in a cell of 1.03 nm² by 30 Å, with a dipole correction. Its k-mesh is 2×2 shifted for structures and 3×3 shifted for energies, which are extrapolated from a Gaussian smearing of 0.2 eV. Each energy had a search for lower electronic states. rev-vdW-DF2's also tested for a magnet, and the other methods have spin only where it found one. Free molecules and solids were relaxed in rev-vdW-DF2 too, in cells and meshes of their own, and each method has one cutoff for them and the slab. Atoms count as bonded within 1.22 times the sum of their covalent radii plus 0.1 Å, and hollows of different stacking aren't told apart. Wavenumbers are with the slab held still, so by the reduced mass the stretch of a bond to one of its atoms is too low, by up to about half where that atom is much the lighter.", "search": "The learned potential PET-MAD relaxed 112 starts, which were made by docking it at random sites. It then tried 96 changes to the lowest. Another learned potential relaxed 144 more starts. DFT relaxed 5 of the proposed structures.", "known_errors": ["Against 9 binding energies of H, O and small molecules on Ru, Rh and Ir, derived from measurements, the mean absolute error was 0.33 eV (29% of the mean size) in rev-vdW-DF2, 0.49 (43%) in r²SCAN+rVV10, 0.33 (29%) in optB88-vdW and 0.29 (25%) in RPBE. In rev-vdW-DF2, all of them were too strong. RPBE's error is mostly that of NH₃ and two alkanes, which it binds too weakly or not at all. In rev-vdW-DF2, 7 differences between them of over 0.2 eV (0.61 on average) were 25% off, and 100% had the right sign. So rev-vdW-DF2 missed our pass mark (0.2 eV and 25%, with differences under 50% off and 85% right in sign). Trends between faces are barely tested. No measured case had a halogen, a precursor or a large ligand, or was on Mo or a compound.", "In all 26 whole reactions that were checked against tabulated enthalpies (of metal halides, carbonyls and RuO₄), all four methods put the way from the gaseous precursor to the film too far uphill, by a mean 1.6 to 1.9 eV a molecule (47% to 57% of the mean size). Their spread doesn't show this error, and how it's shared among the steps is unknown.", "A random 75 early fragments were searched again, about three times as hard and from another seed. In rev-vdW-DF2 that found a state over 0.1 eV lower (3% of a mean formation energy) in 6 of them, by at most 0.8 eV. The larger ones among them had had about 50 to 65 starts on PET-MAD, where later ones have 112."], "formation_energy_eV": {"reaction": "Al(solid) + 4 CH4(g) + 2 NH3(g) → Al(Me-amd)* + 6.5 H2(g)", "rev-vdW-DF2": 1.02, "r²SCAN+rVV10": 1.33, "optB88-vdW": 0.77, "RPBE": 2.72, "range": "1.95 eV, 134% of their mean size (0.56 eV without RPBE)", "signs": "agree"}, "in_rev-vdW-DF2": {"bonded": "Al to 3 Ir", "bonds_to_the_slab_Å": {"Al1–Ir(s)": [2.46, 2.59, 2.6]}, "own_bonds_Å": {"Al1–N6": 1.92, "C2–N6": 1.45, "Al1–C7": 2.34, "N6–C7": 1.34, "C7–C8": 1.49, "Al1–N12": 1.92, "C7–N12": 1.34, "N12–C13": 1.45}, "bader_charge_e": 1.39, "bader_charges_e": {"Al1": 2.2, "C2": 0.37, "N6": -1.36, "C7": 0.97, "C8": 0.02, "N12": -1.36, "C13": 0.37}, "work_function_eV": {"clean": 5.75, "with_it": 4.04}, "d_band_centre_of_the_bonded_atoms_when_clean_eV": -2.13, "largest_move_of_a_slab_atom_Å": 0.08, "wavenumbers_cm-1": "24 28 41 50 77 93 96 112 142 160 192 210 265 275 324 516 556 583 588 799 929 1010 1062 1085 1105 1125 1136 1253 1347 1380 1400 1415 1427 1437 1441 1442 1445 1495 1500 2901 2904 2949 2952 2954 3001 3001 3018 3054", "poses_and_their_eV_above_it_on_the_structures_mesh": [["Al to 3 Ir", 0.0], ["Al to 3 Ir", 0.05], ["Al to 3 Ir; N to 1 Ir (×2); C to 1 Ir", 0.2]], "structure_Å": "Al1 0.00 0.00 2.00; C2 0.64 2.45 3.94; H3 -0.23 3.13 4.07; H4 1.23 2.44 4.87; H5 1.27 2.88 3.15; N6 0.24 1.12 3.54; C7 -0.56 0.31 4.24; C8 -1.13 0.64 5.58; H9 -0.43 1.23 6.18; H10 -1.41 -0.27 6.13; H11 -2.05 1.24 5.45; N12 -0.83 -0.80 3.54; C13 -1.74 -1.84 3.94; H14 -2.77 -1.47 4.09; H15 -1.41 -2.34 4.87; H16 -1.77 -2.59 3.14; Ir(s) -1.51 -0.74 0.03; Ir(s) 1.31 -0.75 0.05; Ir(s) -0.11 1.68 0.03"}, "run_times": ["a search for a fragment's poses with the learned potential PET-MAD (112 atoms): 1,150 s on 16 vCPUs (AMD EPYC).", "relaxations with a learned potential, and not DFT (112 atoms): 26 s on one shared H100.", "rev-vdW-DF2 relaxation of a slab, 6 runs (96 to 112 atoms): 58 to 1,092 s each on 16 vCPUs (AMD EPYC, Intel Xeon).", "rev-vdW-DF2 single point on a slab, with a search for lower electronic states, 3 runs (96 to 112 atoms): 37 to 2,039 s each on 16 vCPUs (AMD EPYC, Intel Xeon).", "r²SCAN+rVV10 single point on a slab, with a search for lower electronic states, 2 runs (96 to 112 atoms): 256 to 276 s each on 16 vCPUs (AMD EPYC).", "optB88-vdW single point on a slab, with a search for lower electronic states, 2 runs (96 to 112 atoms): 70 to 82 s each on 16 vCPUs (AMD EPYC).", "RPBE single point on a slab, with a search for lower electronic states, 2 runs (96 to 112 atoms): 52 to 118 s each on 16 vCPUs (AMD EPYC, Intel Xeon).", "rev-vdW-DF2 force constants of an adsorbate by finite differences in the DFT code, 3 runs (112 atoms): 752 to 1,582 s each on 16 vCPUs (AMD EPYC, Intel Xeon)."]}